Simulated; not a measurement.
{"molecule": "HfCl3(OSiH3)", "what": "The cross section and rate for the ionisation of trichloro(siloxo)hafnium by electrons, with its polarisability, in the gas", "formula": "H3Cl3HfOSi", "ligands": {"OSiH3": "siloxo"}, "about": "Each species is calculated as one molecule in vacuum, in its lowest form found. Molecules are chosen to fill series, and some have never been made.", "series": ["The ions of MCl3(OSiH3), in the gas", "The ions of HfCl3X, in the gas"], "method": {"structure": "The lowest form found of the neutral, a singlet, from starts that the learned potential OrbMol-v2 proposed. It was relaxed in ωB97X-D3(BJ), in PySCF.", "cross_section": "The binary-encounter-Bethe (BEB) model of Kim and Rudd (Phys. Rev. A 50, 3954), a formula with no fitted constant, on the binding and kinetic energies of Hartree–Fock orbitals from PySCF 2.15.1. Those are in def2-TZVP. The level with the largest share (84%) of the orbital that ωB97X-D3(BJ)'s ion lacks is moved to ωB97M-V's vertical ionisation energy, as is any that lies above that, and the others keep Hartree–Fock's energies, which are often too deep. The rates depend strongly on those levels, so they're rougher than the peak. It's the total over all the ions that a collision gives, but leaves out excitation followed by autoionisation. Orbitals of like energies are listed together. Atoms beyond Ne have that basis uncontracted, and SBKJC core potentials, after Huo and Kim (Chem. Phys. Lett. 319, 576). Ionisation from those cores is left out.", "on_G₀W₀'s_levels": "The same sum, on ωB97X-D3(BJ)'s orbitals in that basis, with their binding energies from PySCF's G₀W₀ (density-fitted, by analytic continuation), and with no level moved. Each estimates a band of the photoelectron spectrum, without spin–orbit coupling, though beyond about 20 eV a real band often breaks up into satellites. Levels that DFT puts deeper than 40 eV only keep DFT's energies, and are marked so. A level's make-up is Löwdin's, in the free atoms' orbitals.", "dipole_and_polarisability": "ωB97M-V without its VV10 term, in PySCF, with all electrons in x2c-TZVPPall and diffuse functions. The polarisability is the electronic part alone, from the dipole in small static fields."}, "checks_against_measurements": ["On 1 measured peak cross section of a transition metal's compound, BEB on Hartree–Fock's levels is off by 0.30 Å² (2.0%), but that is too few to judge. BEB on G₀W₀'s levels is off by 9.7%.", "The rates, and the cross sections away from the peak, aren't checked.", "On 23 measured first photoelectron bands of transition metals' compounds (mostly closed shells), G₀W₀ is off by a mean of 0.25 eV (2.6%) and at most 0.7 eV, which passes the limit of 5% that was set beforehand. Their deeper levels aren't checked.", "On 16 measured polarisabilities (of hydrides, halides, three metallocenes and OsO4), ωB97M-V is off by a mean of 0.31 Å³ (3.6%), which passes the limit of 6% that was set beforehand, as do its trends. It had no case like this one, so this counts as unchecked."], "vertical_ionisation_energy_eV": {"ωB97M-V": 11.61, "PBE0-D3(BJ)": 11.0, "r²SCAN-D4": 10.6, "B2GP-PLYP-D3(BJ)": 11.69, "CCSD(T)": 11.77}, "Hartree–Fock_orbitals_[binding_eV,kinetic_eV,electrons]": [[12.7, 23.5, 2], [12.8, 27.2, 4, "moved to the ionisation energy"], [13.3, 22.0, 6], [13.7, 21.2, 4], [14.3, 25.8, 4], [14.9, 24.0, 2], [16.1, 44.1, 4], [16.8, 37.2, 2], [20.6, 30.5, 2], [29.5, 15.8, 6], [35.9, 74.2, 2], [47.2, 43.1, 6], [83.8, 33.2, 2], [560.1, 794.4, 2]], "BEB_cross_section_Å²": {"12 eV": 0.0756, "15 eV": 1.61, "20 eV": 5.95, "30 eV": 11.8, "50 eV": 16.4, "70 eV": 17.4, "100 eV": 16.9, "200 eV": 13.3, "500 eV": 7.77, "1000 eV": 4.69}, "its_peak": {"eV": 74, "Å²": 17.4}, "BEB_rate_coefficient_for_Maxwellian_electrons_m³_per_s": {"kT = 2 eV": {"value": 2.2e-16, "with_the_methods'_highest_and_lowest_ionisation_energies": [2.1e-16, 3e-16]}, "kT = 3 eV": {"value": 2.4e-15, "with_the_methods'_highest_and_lowest_ionisation_energies": [2.4e-15, 2.9e-15]}, "kT = 5 eV": {"value": 2e-14, "with_the_methods'_highest_and_lowest_ionisation_energies": [1.9e-14, 2.2e-14]}, "kT = 10 eV": {"value": 1.1e-13, "with_the_methods'_highest_and_lowest_ionisation_energies": [1.1e-13, 1.2e-13]}}, "on_G₀W₀'s_levels": {"G₀W₀_levels_[binding_eV,kinetic_eV,electrons,make-up]": [[11.9, 23.9, 2, "100% Cl 3p"], [12.0, 31.1, 4, "49% Cl 3p, 22% O 2p"], [12.5, 22.9, 6, "69% Cl 3p"], [12.8, 21.3, 4, "76% Cl 3p"], [13.3, 25.9, 4, "81% Cl 3p"], [13.8, 24.3, 2, "83% Cl 3p"], [14.4, 40.5, 4, "59% O 2p"], [15.4, 41.7, 2, "48% O 2p, 22% H 1s"], [18.8, 27.0, 2, "35% Si 3s, 30% O 2p"], [24.8, 15.8, 6, "89% Cl 3s"], [30.4, 74.9, 2, "76% O 2s"], [42.9, 43.0, 6, "97% Hf 5p", "DFT's"], [75.1, 33.6, 2, "98% Hf 5s", "DFT's"], [523.8, 793.8, 2, "100% O 1s", "DFT's"]], "BEB_cross_section_Å²": {"12 eV": 0.0134, "15 eV": 2.32, "20 eV": 7.23, "30 eV": 13.6, "50 eV": 18.6, "70 eV": 19.5, "100 eV": 18.8, "200 eV": 14.6, "500 eV": 8.48, "1000 eV": 5.11}, "its_peak": {"eV": 71, "Å²": 19.5}, "BEB_rate_coefficient_for_Maxwellian_electrons_m³_per_s": {"kT = 2 eV": 2.9e-16, "kT = 3 eV": 3.1e-15, "kT = 5 eV": 2.4e-14, "kT = 10 eV": 1.3e-13}, "agreement": "Its first level, at 11.92 eV, is 2% above ωB97M-V's vertical ionisation energy without its spin–orbit shift. Its peak is 12% above that on Hartree–Fock's levels, and its rate at kT = 3 eV is 27% above theirs."}, "in_ωB97M-V": {"dipole_moment_D": 1.9, "mean_polarisability_Å³": 16.3}, "atoms_in_ωB97X-D3(BJ)_Å": "Hf 0.000 0.000 0.000; Cl 1.825 0.266 1.427; Cl -1.378 1.880 0.083; Cl -1.200 -1.918 0.567; Si 1.261 -0.389 -3.295; O 0.654 -0.200 -1.771; H 0.745 0.701 -4.153; H 2.739 -0.331 -3.230; H 0.826 -1.702 -3.822", "run_times": ["ωB97X-D3(BJ) relaxations of a neutral species, with its vibrations, and its single points in four functionals and with spin–orbit coupling, and its ions at that structure, its Hartree–Fock orbitals and its dipole in small fields, in PySCF (9 atoms): 1,047 s on 8 vCPUs (AMD EPYC).", "ωB97X-D3(BJ) single points of a neutral and its cation, with the neutral's Hartree–Fock orbitals and G0W0 levels, in PySCF (9 atoms): 190 s on 8 vCPUs (Intel Xeon)."]}